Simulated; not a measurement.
{"formula": "BaRuV2O8", "space_group": "P-3", "property": "Mössbauer parameters", "of": {"nucleus": "99Ru"}, "method": {"name": "r²SCAN", "program": "dft", "known_error": "In our tests its isomer shifts missed 11 measured ones by 0.06 mm/s on average, of a range of 1.9."}, "notes": ["The parameters are for atoms at rest. Velocities are for the γ ray of 89.4 keV. The coupling is eQVzz, for the excited level's tabulated quadrupole moment Q of +231 mb (Stone, IAEA, INDC(NDS)-0833, 2021).", "The hyperfine field rests on the calculated magnetic order, leaves out its orbital and dipolar parts, which can be as large, and isn't given as a value. In our tests on two oxides, with parallel spins, it was 0.9 and 2.9 times the measured one.", "The isomer shift is against Ru metal, from the density at the nucleus by a straight line that is fitted to the measured shifts of 11 sites. Four of those are complex ions, which we calculated in salts of our own choice. We haven't compared this nucleus's calculated couplings with measured ones.", "The gradients are those of the magnetic state, whose order, uneven filling of the orbitals or slight distortion can give a site a gradient or an asymmetry that the structure's symmetry forbids.", "The gradient at Ru depends on how its open d shell is filled, which spin–orbit coupling, left out here, can change. In our tests on four salts of Fe with nearly degenerate d orbitals, the splittings were mostly 1.6 to 3 times too large.", "The remaining notes are on the crystal's structure and ground state.", "r²SCAN can choose the wrong magnetic order, or give one to a crystal that really has none."], "caution": "The crystal's structure or ground state is in some doubt; see the notes after the results.", "structure": {"cell": {"a": 5.33, "c": 7.288}, "sites": [["Ba", "1a", 0, 0, 0], ["Ru", "1b", 0, 0, 0.5], ["V", "2d", "1/3", "2/3", 0.2681], ["O", "2d", "1/3", "2/3", 0.0416], ["O", "6g", 0.0772, 0.32, 0.335]], "relaxed_in": "r²SCAN", "starting_structure": "a calculated one from the Alexandria database"}, "values": {"sites": {"Ru": {"isomer_shift_mm_per_s": -0.18, "quadrupole_coupling_mm_per_s": 1.18, "Vzz_1e21_V_per_m2": 15.2, "asymmetry": 0.16, "Vzz_axis": "at 14° to its shortest bond (to O)", "contact_hyperfine_field_T": null}}}, "ground_state": {"method": "r²SCAN", "program": "dft", "energy_above_hull_meV_per_atom": 39, "magnetic_order": "antiferromagnetic"}, "notes_on_the_results": {"notes": ["At Ru the calculation gives a contact hyperfine field of size 35.9 T.", "By Löwdin's projections, Ru's d orbitals hold 6.07 electrons, and dxy + dx²−y² − (dxz + dyz)/2 − dz² is +0.57, with z along the axis of Vzz. These counts move charge from anions to cations, so they compare only between sites with like neighbours, and to about 0.03 electron. A positive imbalance makes Vzz more positive, but uneven p orbitals, which aren't counted, often outweigh it.", "The remaining notes are on the crystal's structure and ground state.", "In its magnetic order, a distortion strains the crystal by up to 0.8% and shifts atoms by up to 0.07 Å, which is averaged out in the structure that is given.", "Without a U, the gap in r²SCAN of a compound with moments on an open d shell can be several times too narrow.", "The ground state leaves out spin–orbit coupling, which is strong on Ru, and can change or remove the moments, and with them the order and any gap."]}, "run_times": {"this_property": ["r²SCAN single point with electric field gradients (24 atoms, 324 k-points, spin-polarised): 4.6 min on 16 vCPUs (Intel Xeon).", "r²SCAN single point (24 atoms, 324 k-points, spin-polarised): 5.4 min on 16 vCPUs (Intel Xeon).", "Together these used 2.7 vCPU-hours."]}}